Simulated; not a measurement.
{"formula": "Ag2ZnSnS4", "space_group": "I-42m", "property": "second-order optical susceptibility", "method": {"name": "r²SCAN perturbation theory to third order, for the electrons at low frequency with the ions held", "program": "The DFT code, with our own scripts for the figures over directions", "known_error": "The error of these figures isn't known, since our tests against measurement counted no such run."}, "notes": ["The response has local fields but no excitons, and keeps r²SCAN's own gap, which is about 0.7 eV on its k-mesh, though a mesh can miss the band edges.", "The values leave out spin–orbit coupling.", "The remaining notes are on the crystal's structure and ground state.", "A real form can lie above another if it is made at high pressure or temperature. DFT can also misrank two forms, as r²SCAN puts rutile above anatase, and hcp Co above bcc.", "r²SCAN puts Cu's and Ag's filled d levels too high, so such a compound's gap is typically 0.6 to 1.1 eV too narrow, and can close."], "caution": "Some of these results are doubtful; see the notes after them.", "structure": {"cell": {"a": 5.48, "c": 12.211}, "sites": [["Ag", "4d", 0, 0.5, 0.25], ["Zn", "2a", 0, 0, 0], ["Sn", "2b", 0, 0, 0.5], ["S", "8i", 0.2443, 0.2443, 0.1145]], "relaxed_in": "r²SCAN", "starting_structure": "a calculated one from the Materials Project"}, "values": {"powder_d_pm_per_V": null, "largest_d_with_pump_and_harmonic_polarised_alike_pm_per_V": null}, "ground_state": {"method": "r²SCAN", "program": "dft", "energy_above_hull_meV_per_atom": 20, "magnetic_order": "none"}, "notes_on_the_results": {"notes": ["This run failed a check, so its figures are only in these notes, as calculated, and aren't given as values. In r²SCAN the least direct gap is only 0.67 eV, which is too small for us to rely on a response of third order.", "d = χ⁽²⁾/2 in pm/V, with x, y and z along a, b and c: d₁₄ = −3.19, and symmetry gives the rest.", "Kurtz and Perry's root mean square over orientations, as for a powder, is 2.70 pm/V. With the pump and its harmonic polarised alike, d reaches 3.68 pm/V, at θ = 55° from z and φ = 45° from x.", "The electrons' refractive index at low frequency is 2.608 for light polarised across c and 2.667 along it. Miller's ratio, the powder's d over the cube of the mean susceptibility of 5.90, is 0.013 pm/V.", "The k-points, the basis and the real-space grids leave an error of up to about 7% of the largest entry of χ⁽²⁾. That is the program's own bound, whose part from the k-points was 2 to 25 times the true error in our tests.", "The remaining notes are on the crystal's structure and ground state.", "The crystal lies 20 meV per atom above another structure of this formula, one from Alexandria in space group I-4."]}, "run_times": {"this_property": ["r²SCAN DFPT Raman tensors and χ⁽²⁾ with their ground state (8 atoms, 5×5×5 k-mesh, 640-point k-mesh for the field's response in a reduced basis): 16 min on 16 vCPUs (AMD EPYC)."]}}